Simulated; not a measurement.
{"formula": "In3(BF4)F2", "space_group": "Cmcm", "property": "lattice thermal conductivity", "of": {"temperature_K": 300}, "method": {"name": "harmonic phonons by finite displacements in r²SCAN+rVV10", "program": "Our DFT code for the forces and phonopy 4.13 for the interpolation, with our own scripts for the force constants and sums", "known_error": "In our tests of r²SCAN, 11 of 136 crystals with a measured structure had an imaginary mode, and in 7 crystals whose lowest mode was at 20i to 73i cm⁻¹, VASP's lay within 9 cm⁻¹ of it."}, "notes": ["Wavevectors q are in the reciprocal axes of the conventional cell.", "The remaining notes are on the crystal's structure and ground state.", "The gap of a halide in r²SCAN+rVV10 is typically 25 to 35% too narrow, by our tests."], "caution": "Some of these results are doubtful; see the notes after them.", "values": {"conductivity_W_per_m_K": null}, "structure": {"cell": {"a": 8.634, "b": 15.409, "c": 5.598}, "sites": [["In", "4c", 0, 0.0933, 0.25], ["In", "8g", 0.2529, 0.8801, 0.25], ["B", "4c", 0, 0.6374, 0.25], ["F", "8e", 0.1577, 0, 0], ["F", "8f", 0, 0.4159, 0.5444], ["F", "8g", 0.1334, 0.688, 0.25]], "relaxed_in": "r²SCAN+rVV10", "starting_structure": "a calculated one from the Alexandria database"}, "ground_state": {"method": "r²SCAN+rVV10", "program": "our DFT code", "energy_above_hull_meV_per_atom": 74, "magnetic_order": "none"}, "notes_on_the_results": {"notes": ["No conductivity was calculated, since the Boltzmann equation needs every phonon to be real.", "There are imaginary modes at 6 of the 6 wavevectors that were calculated. The lowest calculated mode is 46i cm⁻¹ at q = (0, 0, 1/2). It has 66% of its kinetic energy on F and 31% on In. F moves furthest. So the crystal would distort at 0 K, unless zero-point motion prevents it. Heat can make such a structure stable, which harmonic phonons can't show."]}, "run_times": {"this_property": ["Our DFT code, r²SCAN+rVV10 single point (20 atoms, 72 k-points): 17 s on 4 vCPUs (AMD EPYC).", "Our DFT code, r²SCAN+rVV10 single point, 81 runs: from 8 s (20 atoms, 72 k-points) to 59 s (40 atoms, 36 k-points) on 16 vCPUs, summing to 30 min.", "Our DFT code, r²SCAN DFPT permittivity and Born charges with their ground state (20 atoms, 48 k-points, further k-points of its own for the field's response): 24 s on 16 vCPUs (AMD EPYC).", "phonopy, phonon spectrum and thermal properties from given force constants (20 atoms): 5 s on 4 vCPUs (AMD EPYC).", "phonopy, phonon density of states from given force constants (20 atoms): 3 s on 4 vCPUs (AMD EPYC).", "Together these used 8.2 vCPU-hours."]}}